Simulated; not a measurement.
{"formula": "YSe3", "space_group": "C2", "property": "refractive index and optical absorption", "method": {"name": "r²SCAN+rVV10 by independent particles, moved to HSE06's gap, without excitons, local fields, phonons or spin–orbit coupling", "program": "dft", "known_error": "In our tests on 54 crystals with direct gaps over 1.2 eV, it missed the refractive index measured below the gap by 3% on average, while Abbe numbers were about a quarter too high, and absorption near the edge was often only half the measured."}, "notes": ["Local fields, which are strong in a molecule or a molecular ion, would lower the index most along its bonds, and can halve the birefringence.", "The onsets share the error of HSE06's gap. In our tests on 150 semiconductors to which it gave 1 to 4 eV, HSE06 missed the measured gap by 0.3 eV on average, and was up to about 1 eV too narrow in ionic ones.", "Coordinates of k are in the reciprocal axes of the conventional cell."], "caution": "Some of these results are doubtful; see the notes after them.", "values": {"refractive_index_at_long_wavelengths": 2.74, "electronic_permittivity": 7.48, "refractive_index_at_589_nm": 3.26, "refractive_index_at_589_nm_by_polarisation": {"at 35° from c": 2.91, "at 36° from a": 3.4, "along b": 3.45}, "birefringence_at_long_wavelengths": 0.414, "birefringence_at_589_nm": 0.537, "abbe_number": null, "onset_of_direct_absorption_at_1_per_μm_eV": 1.91, "onset_above_band_gap_eV": 0.42, "onset_of_direct_absorption_at_10_per_μm_eV": 2.38, "direct_absorption_at_589_nm_per_μm": 2.6, "efficiency_of_an_ideal_solar_cell_0.5_μm_thick_by_direct_absorption_percent": 18.0}, "structure": {"cell": {"a": 18.651, "b": 5.58, "c": 4.197, "beta": 91.63}, "sites": [["Y", "4c", 0.1814, 0, 0.2819], ["Se", "4c", 0.061, 0.7503, 0.6204], ["Se", "4c", 0.0818, 0.1471, 0.7702], ["Se", "4c", 0.213, 0.5016, 0.2161]], "relaxed_in": "r²SCAN+rVV10", "starting_structure": "a calculated one from the Alexandria database"}, "ground_state": {"method": "r²SCAN+rVV10", "program": "dft", "energy_above_hull_meV_per_atom": 67, "magnetic_order": "none"}, "notes_on_the_results": {"notes": ["Every transition is moved up by 0.56 eV, which makes the least direct gap 1.84 eV, as in HSE06. The band gap in HSE06 is 1.49 eV, and without phonons nothing is absorbed between the two.", "The transition across r²SCAN+rVV10's least direct gap, at a point near k = (0.5, 0, 0.3), is weak: its Kane energy 2|p|²/m is 0.03 eV, as a mean over polarisations. No transition at that point up to 3.0 eV higher has a mean Kane energy of 1 eV.", "Some polarisation reaches 1 per μm at 1.87 eV, and at 1.96 eV all of them do, a spread of 0.10 eV. The first polarisation lies at 32° from c and the last along b, 90° apart.", "Up to 9 eV, the mean ε₂, smoothed by 0.1 eV, has peaks of 6.6 at 3.2 eV, 7.6 at 4.7 eV, 8.1 at 6.3 eV and 7.7 at 7.3 eV.", "Light of 589 nm lies above the direct gap, so the index there is the real part of a complex one, which we haven't tested and which can change fast with the wavelength. The mean index rises by 0.2554 from 656 to 486 nm, for an Abbe number of 8.9, which doesn't count, since the crystal absorbs at or near those wavelengths.", "Sunlight (AM1.5G) offers 29.2 mA/cm² above the band gap of 1.49 eV, of which a film 500 nm thick on a mirror, with no reflection at its front, absorbs 16.5 by direct transitions. With only the radiative loss of a perfect absorber with that gap, a film's efficiency would be 18.0%. With so indirect a gap a real film also absorbs with a phonon's help, as silicon does, and could be far more efficient.", "The remaining notes are on the crystal's structure and ground state.", "Another structure of this formula, one built by analogy with a form of YTe₃, in space group Cmcm, lies 50 meV per atom below the crystal.", "At its size, the gap in r²SCAN+rVV10 is typically 20 to 40% too narrow, by our tests, and can be under half the real one."]}, "run_times": {"this_property": ["HSE06 single point with band energies (8 atoms, 75 k-points, bands at 9 k-points): 35 s on 16 vCPUs (AMD EPYC).", "r²SCAN+rVV10 single point with independent-particle optics (8 atoms, 168 k-points, 84-point k-mesh for the optics, 109 bands, k·p interpolation between the k-points): 70 s on 4 vCPUs (AMD EPYC).", "r²SCAN+rVV10 single point with independent-particle optics (8 atoms, 168 k-points, 1 k-point for the optics, 23 empty bands): 58 s on 4 vCPUs (AMD EPYC).", "Together these used 18 vCPU-minutes."]}}